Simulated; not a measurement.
{"formula": "Ag3NSeO3", "space_group": "R3c", "property": "large polarons", "method": {"name": "r²SCAN, by Fröhlich's model and Feynman's solution of it, from the band masses, the Born charges and the vibrations at Γ", "program": "dft", "known_error": "In our tests on six simple semiconductors and halides, the electrons' coupling lay within 20% of the value that follows from measurements in five (listed by Devreese, arXiv:cond-mat/0004497) and was half of it in CuCl (whose measured phonon we took from memory), and holes, edges of d or f bands and compounds of Pb, Bi or Po weren't tested."}, "notes": ["Spin–orbit coupling is left out. Where the edge is made of the p, d or f levels of Se, it can change a mass severalfold, and the other values change with the mass.", "Masses are in electron masses, at the polar phonons' energy from each band edge, and α is the Fröhlich coupling. The model leaves out short-range forces, which can trap a carrier whatever its α.", "Here k is in the reciprocal vectors of the cell that is given.", "The remaining notes are on the crystal's structure and ground state.", "r²SCAN puts Cu's and Ag's filled d levels too high, so such a compound's gap is typically 0.8 to 1.5 eV too narrow, and can close."], "caution": "Some of these results are doubtful; see the notes after them.", "structure": {"cell": {"a": 8.462, "c": 11.555}, "sites": [["Ag", "18b", 0.0609, 0.2614, 0], ["N", "6a", 0, 0, 0.068], ["Se", "6a", 0, 0, 0.2174], ["O", "18b", 0.0733, 0.2086, 0.2726]], "relaxed_in": "r²SCAN", "starting_structure": "a measured one from the Crystallography Open Database"}, "values": {"electron_frohlich_coupling": 1.33, "electron_polaron_binding_meV": 41, "electron_polaron_mass_m_e": 0.59, "hole_frohlich_coupling": 2.75, "hole_polaron_binding_meV": 85, "hole_polaron_mass_m_e": 3.5, "mean_longitudinal_polar_phonon_meV": 30}, "ground_state": {"method": "r²SCAN", "program": "dft", "energy_above_hull_meV_per_atom": 327, "magnetic_order": "none"}, "notes_on_the_results": {"notes": ["ε∞ is 5.13 and ε₀ is 8.92, and 1/ε∞ − 1/ε₀, as a mean over directions, is 0.0821. The longitudinal polar modes that screen most lie between 9 and 98 meV. One mean stands for them only roughly.", "Electrons, at Γ: the conductivity mass is 0.46, and α uses ⟨√m⟩² = 0.47. Summed over the polar modes, α is 1.33, and with a mean phonon of 30 meV the length √(ħ/2mω) is 16.5 Å. The polaron is bound by 40.5 meV, and its mass is 0.59.", "Holes, at the zone-boundary point k = (0, 0.5, 1): the conductivity mass is 1.6, and α uses ⟨√m⟩² = 2.0. Summed over the polar modes, α is 2.75, and with a mean phonon of 30 meV the length √(ħ/2mω) is 8.0 Å. The polaron is bound by 84.7 meV, and its mass is 3.5. With the band's anisotropy, the coupling is taken to add to the polaron's mass as α = 3.47 would in a round band. By direction and band, the masses run from about 0.80 to 6.8 or more, so one mass stands for them only roughly.", "With so narrow a calculated gap, ε∞ and a light band's mass can be far off, and the polarons' values with them."]}, "run_times": {"this_property": ["r²SCAN DFPT Γ-point phonons, permittivity and Born charges with their ground state (16 atoms, 108 k-points, 108-point k-mesh for the density and further k-points of its own for the field's response): 1.9 min on 16 vCPUs (AMD EPYC).", "r²SCAN single point with band energies, 2 runs (16 atoms, 108 k-points): 13 s (bands at 105 k-points) and 14 s (bands at 56 k-points) on 16 vCPUs (AMD EPYC).", "Together these used 37 vCPU-minutes."]}}